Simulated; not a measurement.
{"formula": "LaAu2Zn5", "space_group": "Immm", "property": "Mössbauer parameters", "of": {"nucleus": "197Au"}, "method": {"name": "r²SCAN", "program": "dft", "known_error": "Those of linear gold(I) were 11 to 38% too small, and those of square-planar gold(III) up to 1.9 mm/s off, most of all where the measured one is near zero."}, "notes": ["Spin–orbit coupling is left out, which can move the gradients at and beside Au. In our tests it moved some heavy elements' by next to nothing, and Bi's in Bi₂Se₃ by over half.", "The line was fitted to shifts from −1.47 to +2.45 mm/s, so one outside that range may be further off."], "structure": {"cell": {"a": 4.125, "b": 7.225, "c": 10.025}, "sites": [["La", "2a", 0, 0, 0], ["Au", "4j", 0.5, 0, 0.2466], ["Zn", "2d", 0.5, 0, 0.5], ["Zn", "8l", 0, 0.1814, 0.3665]], "relaxed_in": "r²SCAN", "starting_structure": "a calculated one from the Alexandria database"}, "values": {"sites": {"Au": {"isomer_shift_mm_per_s": null, "quadrupole_splitting_mm_per_s": -1.38, "Vzz_1e21_V_per_m2": -12.9, "asymmetry": 0.25, "Vzz_axis": "along c (towards a neighbouring Zn)"}}}, "ground_state": {"method": "r²SCAN", "program": "dft", "energy_above_hull_meV_per_atom": 36, "magnetic_order": "none"}, "notes_on_the_results": {"notes": ["The parameters are for atoms at rest. Velocities are for the γ ray of 77.3 keV. The splitting has the sign of eQVzz, for the ground level's tabulated quadrupole moment Q of +547 mb (Stone, IAEA, INDC(NDS)-0833, 2021).", "At Au the isomer shift comes out as +4.79 mm/s.", "By Löwdin's projections in the DFT code, Au's d orbitals hold 9.72 electrons, and dxy + dx²−y² − (dxz + dyz)/2 − dz² is +0.03, with z along the axis of Vzz. These counts move charge from anions to cations, so they compare only between sites with like neighbours, and to about 0.03 electron. A positive imbalance makes Vzz more positive, but uneven p orbitals, which aren't counted, often outweigh it.", "The isomer shift is against a source in Pt, from the density at the nucleus by a straight line that is fitted to the measured shifts of 12 sites. It misses those by nearly a fifth of their range, so the shift isn't given as a value."]}, "run_times": {"this_property": ["r²SCAN single point with electric field gradients (8 atoms, 2,560 k-points): 2.5 min on 4 vCPUs (Intel Xeon).", "r²SCAN single point with electric field gradients on a coarser k-mesh as a check (8 atoms, 1,536 k-points): 1.9 min on 4 vCPUs (Intel Xeon).", "r²SCAN single point (8 atoms, 576 k-points): 28 s on 4 vCPUs (AMD EPYC).", "Together these used 19 vCPU-minutes."]}}